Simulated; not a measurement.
{"formula": "W2Mn5AlB2", "space_group": "P4/mbm", "property": "plasma frequency and Fermi velocity", "method": {"name": "r²SCAN", "program": "The DFT code and BoltzTraP2 26.3.1", "known_error": "In our tests on 28 metals, its plasma frequencies missed the measured ones by 13% in the median and were mostly too high, most of all in the magnets Fe and FeSn, at 1.7 and 2.6 times the measured."}, "notes": ["BoltzTraP2 interpolated the bands from 250 irreducible k-points. The sums over the Fermi surface are at 300 K, without spin–orbit coupling. The plasma frequency is Drude's, unscreened. All electrons are taken to have one mean free path λ, which isn't calculated. Correlations that make electrons heavier are left out.", "These are the figures of the magnetic order that is given, and can change much with that order.", "The remaining notes are on the crystal's structure and ground state.", "r²SCAN can give a metal moments that are too large, or that the real one lacks, and can choose the wrong order."], "structure": {"cell": {"a": 8.458, "c": 3.142}, "sites": [["W", "4g", 0.1743, 0.6743, 0], ["Mn", "2c", 0, 0.5, 0.5], ["Mn", "8j", 0.0686, 0.2187, 0.5], ["Al", "2a", 0, 0, 0], ["B", "4g", 0.3794, 0.8794, 0]], "relaxed_in": "r²SCAN", "starting_structure": "a calculated one from the Alexandria database"}, "values": {"plasma_frequency_eV": 2.86, "rms_fermi_velocity_1e5_m_per_s": 2.55, "resistivity_times_mean_free_path_1e-16_ohm_m2": 16.4, "lowest_plasma_frequency_eV": 2.12, "highest_plasma_frequency_eV": 3.94, "resistivity_times_mean_free_path_along_best_axis_1e-16_ohm_m2": 9.04, "resistivity_times_mean_free_path_along_worst_axis_1e-16_ohm_m2": 27.7, "spin_polarisation_of_current_percent": -2}, "ground_state": {"method": "r²SCAN", "program": "dft", "energy_above_hull_meV_per_atom": 133, "magnetic_order": "ferrimagnetic"}, "notes_on_the_results": {"notes": ["The plasma frequency is 2.12 eV in the ab plane and 3.94 along c, with a root mean square of 2.86.", "The resistivity times λ is 27.7 × 10⁻¹⁶ Ω m² in the ab plane and 9.04 along c, with a harmonic mean of 16.4.", "The mean plasma frequency is 2.00 eV for the majority spin and 2.04 eV for the minority spin, which add in squares. In these sums the two spins have 0.25 and 0.29 states per eV and atom, with root-mean-square velocities of 2.64 and 2.48 × 10⁵ m/s. With one relaxation time, the current's spin polarisation is 2%, in favour of the minority spin."]}, "run_times": {"this_property": ["r²SCAN single point with band energies, 5 runs (20 atoms, 400 k-points, spin-polarised): from 28 s (bands at 112 k-points) to 2.6 min (bands at 320 k-points) on 16 vCPUs, summing to 7.3 min.", "BoltzTraP2, band interpolation and Boltzmann transport, 3 runs (20 atoms): from 7 s (18 bands, 50 irreducible k-points) to 8 s (19 bands, 112 irreducible k-points) on 4 vCPUs (AMD EPYC), summing to 22 s.", "Together these used 2.0 vCPU-hours."]}}